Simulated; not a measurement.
{"property": "cleavage", "host": "Mo", "host_structure": "bcc", "plane": "(1 1 1)", "series": ["The cleavage of bcc Mo", "The cleavage of bcc crystals on (1 1 1)"], "definition": "The work of separation is the energy to part the crystal at a cut, per unit area, and so is the sum of the two new faces' energies. The rigid one moves the two sides apart with no atom relaxed, and the traction is its slope with the opening. The cut is the one with the lowest relaxed work that was found in the plane's own cell, and the lowest work also counts any wider cell that was searched. Griffith's toughness is the stress intensity at which a sharp mode-I crack on this plane releases the lowest work, by anisotropic elasticity in plane strain. It is given as a range over the directions of the crack's front. It leaves out lattice trapping and plastic flow, so a ductile metal's real toughness is far higher. The z axis is the plane's normal, so a slab's upper face is (1 1 1).", "method": "r²SCAN in VASP 6.6.1 (a patched build), on 17 atoms that are 15.5 Å thick, in a cell of 4.46 × 4.46 Å at 60°, with about 12.5 Å of vacuum once they're apart. The learned potential PET-MAD ranked 1 cut of the plane's own cell, and searched the lowest for other forms, in 32 relaxations from shakes and bursts of heat. It searched 1 doubled cell likewise, for reconstructions and stepped cuts, in 55 more. r²SCAN then relaxed the starts that are listed, and every value and structure here is DFT's. No atom was added or removed, and a reconstruction of a longer period would be missed. Proposed forms in which a layer peels off, or a whole dense plane of a clean face slides onto other sites, were left out, since in a metastable crystal they begin another phase. The slab's middle, with 5 of its atoms, was held as in the crystal. The rest was relaxed on 64 k-points, and the energy is on 169 k-points, with Methfessel–Paxton smearing of 0.16 eV and, where its faces differ, a dipole correction. A relaxation had that only if the slab has a gap and its two vacuum levels differ by over 1 eV. The closed cell has the same points in the plane, and its cut was opened by lengthening its third vector, with fewer points along that as it opens, which can move the curve's tail by up to 3% of the work. All values are from plane waves to 600 eV and the PAW dataset Mo_sv_GW. Stresses were corrected for the basis's Pulay stress. Moments, parallel on each face, were tried on any d elements among the atoms that lose bonds. A magnetic state is given if it's over 4 meV lower, so where moments are just setting in, a traction can be too high by a few per cent of the peak. PBEsol, RPBE and r²SCAN+rVV10 repeated the key energies, and the traction at r²SCAN's peak, as single points on its structures, strained to their own lattices, but for r²SCAN+rVV10, which is on r²SCAN's. The other functionals had the starting moments of r²SCAN's magnetic states, and tried no others. Bader's charges are from critic2. Neighbours are listed out to 3.33 Å, or to 1.22 times the nearest one's distance if that is more, and gaps are those on the k-mesh. There is no spin–orbit coupling, zero-point motion or temperature.", "known_errors": "The main method missed its check against published measurements, most of them taken from abstracts or at second hand: Griffith's toughness was off by 64% (1.3 MPa√m) at the median of 12 measured planes of metallic crystals, and too low in 9, as plastic flow adds to the real one, and the order was right in 60% of the pairs whose measurements differ by over 30%. The plane of lowest toughness was one that is seen to cleave most readily in 36 of 47 crystals. In a sample of planes, a finer k-mesh or a thicker slab moved the work by under 1%, but by 3% where a face reconstructs deeply. Single points in a second code, our DFT code, on the same structures gave most works within 2%, and all within about 4%. With dispersion a slab still attracts its images: twice the vacuum raised such functionals' works by up to 0.013 J/m², which is 3% of a layered crystal's. A harder search of the wider cells was then added wherever a wider form competes, except in metallic elements, but such a plane may have a still lower one. The traction is that of the cut of the lowest rigid work, and on the learned potential another cut's peak is over 10% lower in 4% of planes.", "rigid_work_of_separation_J_per_m2": {"r2SCAN": 7.25, "PBEsol": 7.5, "RPBE": 6.35, "r2SCAN+rVV10": 7.94}, "relaxed_work_of_separation_J_per_m2": {"r2SCAN": 6.43, "PBEsol": 6.69, "RPBE": 5.62, "r2SCAN+rVV10": 7.11}, "agreement_on_the_lowest_work": "The methods span 1.49 J/m², or 23% of their mean size.", "peak_traction_GPa": {"r2SCAN": 42.6, "PBEsol": 43.1, "RPBE": 37.7, "r2SCAN+rVV10": 44.4}, "agreement_on_the_traction": "The methods span 6.7 GPa, or 16% of their mean size.", "opening_at_the_peak_r2SCAN_ang": 0.67, "Griffith_toughness_r2SCAN_MPa_sqrt_m": [1.48, 1.49], "stiffness_along_the_normal_r2SCAN_GPa": 405, "cut": {"bonds_broken_in_the_cell": "6 Mo–Mo of 2.73 Å, 6 Mo–Mo of 3.15 Å", "outermost_atoms": "1 Mo on both faces", "gap_between_its_atomic_planes_ang": 0.91, "bonds_broken_per_nm2": 69.8, "rigid_work_per_broken_bond_r2SCAN_eV": 0.65}, "perfect_crystal_r2SCAN": {"space_group": "Im-3m (229)", "conventional_cell_to_which_the_indices_refer": {"a_ang": 3.151}, "atoms": [{"element": "Mo", "neighbours_ang": "8 Mo at 2.729, 6 Mo at 3.151", "bader_charge_e": 0.0}]}, "rigid_opening_r2SCAN": {"columns": ["opening_ang", "energy_J_per_m2", "traction_GPa"], "rows": ["0 | 0.0 | -0.1", "0.15 | 0.151 | 19.9", "0.3 | 0.552 | 32.3", "0.45 | 1.094 | 39.3", "0.6 | 1.71 | 42.3", "0.67 | 2.008 | 42.6", "0.8 | 2.558 | 41.7", "1.05 | 3.541 | 36.5", "1.4 | 4.648 | 26.8", "1.9 | 5.687 | 15.9", "2.6 | 6.491 | 8.06", "3.6 | 7.002 | 3.0", "apart | 7.246 | –"]}, "starts_on_the_coarser_mesh_r2SCAN": [{"start": "the rigid cut", "work_J_per_m2": 6.43, "ended": "as the one given"}, {"start": "a shake of the best", "work_J_per_m2": 6.43}], "relaxed_slab_r2SCAN": {"work_function_eV": 4.03, "outermost_atoms_of_either_face": [{"element": "Mo", "depth_ang": 0.0, "moved_outwards_ang": -0.27, "moved_sideways_ang": 0.0, "neighbours_ang": "1 Mo at 2.446, 3 Mo at 2.670, 3 Mo at 2.940", "bader_charge_e": -0.1}, {"element": "Mo", "depth_ang": 0.71, "moved_outwards_ang": -0.08, "moved_sideways_ang": 0.0, "neighbours_ang": "1 Mo at 2.614, 6 Mo at 2.670, 3 Mo at 3.102", "bader_charge_e": -0.16}, {"element": "Mo", "depth_ang": 1.42, "moved_outwards_ang": 0.13, "moved_sideways_ang": 0.0, "neighbours_ang": "3 Mo at 2.669, 3 Mo at 2.769, 1 Mo at 2.861, 3 Mo at 2.940, 3 Mo at 3.202", "bader_charge_e": 0.15}, {"element": "Mo", "depth_ang": 2.45, "moved_outwards_ang": 0.01, "moved_sideways_ang": 0.0, "neighbours_ang": "1 Mo at 2.446, 3 Mo at 2.720, 1 Mo at 2.741, 3 Mo at 2.769, 3 Mo at 3.102, 3 Mo at 3.162", "bader_charge_e": 0.1}], "structure": {"cell_ang": [[4.457, 0.0, 0.0], [2.228, 3.86, 0.0], [0.0, 0.0, 27.1]], "atoms_ang": ["Mo 2.228 1.287 6.521", "Mo 4.457 2.573 7.235", "Mo 6.685 3.860 7.943", "Mo 8.913 5.146 8.967", "Mo 11.142 6.433 9.849", "Mo 13.370 7.719 10.804", "Mo 15.599 9.006 11.708", "Mo 17.827 10.292 12.618", "Mo 20.055 11.579 13.528", "Mo 22.284 12.866 14.438", "Mo 24.512 14.152 15.347", "Mo 26.740 15.439 16.251", "Mo 28.969 16.725 17.206", "Mo 31.197 18.012 18.089", "Mo 33.426 19.298 19.113", "Mo 35.654 20.585 19.820", "Mo 37.882 21.871 20.534"]}}, "run_times": ["r²SCAN relaxation of the crystal, in VASP (1 atoms): 178 s on 16 vCPUs (AMD EPYC).", "a search of cuts and their faces on the learned potential PET-MAD (17 atoms): 103 s on 16 vCPUs (AMD EPYC).", "r²SCAN relaxation of a slab, in VASP (17 atoms): 1,508 s on 16 vCPUs (AMD EPYC).", "r²SCAN trial of moments, in VASP (17 atoms): 2,007 s on 16 vCPUs (AMD EPYC).", "r²SCAN relaxation of a slab, from a shake, in VASP (17 atoms): 4,171 s on 16 vCPUs (AMD EPYC).", "r²SCAN single point of the closed cell, in VASP (17 atoms): 755 s on 16 vCPUs (AMD EPYC).", "r²SCAN single point of a slab, in VASP, 2 runs (17 atoms): 493 to 11,232 s each on 16 vCPUs (AMD EPYC).", "r²SCAN single point of a partly opened cut, in VASP, 11 runs (17 atoms): 520 to 1,640 s each on 16 vCPUs (AMD EPYC, Intel Xeon).", "PBEsol relaxation of the crystal, in VASP (1 atoms): 78 s on 16 vCPUs (AMD EPYC).", "PBEsol single point of the closed cell, in VASP (17 atoms): 522 s on 16 vCPUs (AMD EPYC).", "PBEsol single point of a slab, in VASP, 2 runs (17 atoms): 457 to 547 s each on 16 vCPUs (AMD EPYC).", "PBEsol single point of a partly opened cut, in VASP (17 atoms): 619 s on 16 vCPUs (AMD EPYC).", "RPBE relaxation of the crystal, in VASP (1 atoms): 36 s on 16 vCPUs (AMD EPYC).", "RPBE single point of the closed cell, in VASP (17 atoms): 663 s on 16 vCPUs (AMD EPYC).", "RPBE single point of a slab, in VASP, 2 runs (17 atoms): 476 to 601 s each on 16 vCPUs (AMD EPYC).", "RPBE single point of a partly opened cut, in VASP (17 atoms): 641 s on 16 vCPUs (AMD EPYC).", "r²SCAN+rVV10 single point of the closed cell, in VASP (17 atoms): 602 s on 16 vCPUs (Intel Xeon).", "r²SCAN+rVV10 single point of a slab, in VASP, 2 runs (17 atoms): 795 to 829 s each on 16 vCPUs (AMD EPYC).", "r²SCAN+rVV10 single point of a partly opened cut, in VASP (17 atoms): 1,050 s on 16 vCPUs (AMD EPYC).", "a search of faces in a wider cell on the learned potential PET-MAD (34 atoms): 166 s on 16 vCPUs (AMD EPYC).", "r²SCAN phonons and stiffness of the unstrained crystal, in VASP (32 atoms): 2,504 s on 32 vCPUs (Intel Xeon)."]}